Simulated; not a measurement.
{"formula": "Rh4Sn3Te", "space_group": "Pm", "property": "Mössbauer parameters", "of": {"nucleus": "119Sn"}, "method": {"name": "r²SCAN", "program": "dft", "known_error": "In our tests its isomer shifts missed 27 measured ones by 0.12 mm/s on average, and its splittings were typically a quarter off, and too large for tin(II)."}, "notes": ["The parameters are for atoms at rest. Velocities are for the γ ray of 23.87 keV. The splitting has the sign of eQVzz, for the excited level's tabulated quadrupole moment Q of −132 mb (Stone, IAEA, INDC(NDS)-0833, 2021). A site's number counts its element's sites in the structure's order.", "The isomer shift is against CaSnO₃ or SnO₂, from the density at the nucleus by a straight line that is fitted to the measured shifts of 27 sites. How well it ranks similar crystals hasn't been tested.", "Spin–orbit coupling is left out, which can move the gradients at and beside Sn and Te. In our tests it moved some heavy elements' by next to nothing, and Bi's in Bi₂Se₃ by over half.", "Where the asymmetry is near 1, the signs and Vzz's axis say little."], "structure": {"cell": {"a": 5.849, "b": 3.893, "c": 6.553, "beta": 90.08}, "sites": [["Rh", "1a", 0, 0, 0], ["Rh", "1a", 0.4935, 0, 0.0922], ["Rh", "1b", 0.0127, 0.5, 0.5851], ["Rh", "1b", 0.5066, 0.5, 0.495], ["Sn", "1a", 0.3087, 0, 0.7085], ["Sn", "1a", 0.7959, 0, 0.3884], ["Sn", "1b", 0.7023, 0.5, 0.8783], ["Te", "1b", 0.1999, 0.5, 0.2101]], "relaxed_in": "r²SCAN", "starting_structure": "a guess, made by putting other elements into another crystal's structure, and relaxing or resizing it with learned potentials"}, "values": {"sites": {"Sn1": {"isomer_shift_mm_per_s": 1.74, "quadrupole_splitting_mm_per_s": 0.71, "Vzz_1e21_V_per_m2": -7.5, "asymmetry": 0.96, "Vzz_axis": "towards a neighbouring Rh"}, "Sn2": {"isomer_shift_mm_per_s": 1.77, "quadrupole_splitting_mm_per_s": -1.11, "Vzz_1e21_V_per_m2": 12.8, "asymmetry": 0.54, "Vzz_axis": "at 88° to its shortest bond (to Rh)"}, "Sn3": {"isomer_shift_mm_per_s": 1.69, "quadrupole_splitting_mm_per_s": -0.75, "Vzz_1e21_V_per_m2": 8.46, "asymmetry": 0.64, "Vzz_axis": "at 79° to its shortest bond (to Rh)"}}, "mean_isomer_shift_mm_per_s": 1.73}, "ground_state": {"method": "r²SCAN", "program": "dft", "energy_above_hull_meV_per_atom": 0, "magnetic_order": "none"}, "notes_on_the_results": {"notes": ["By Löwdin's projections, Sn1's valence shell holds 1.40 s and 2.57 p electrons, of which the p orbital along the axis of Vzz holds 0.90 electrons, and the two across it 0.83 each on average; Sn2's valence shell holds 1.42 s and 2.55 p electrons, of which the p orbital along the axis of Vzz holds 0.78 electrons, and the two across it 0.88 each on average; Sn3's valence shell holds 1.39 s and 2.60 p electrons, of which the p orbital along the axis of Vzz holds 0.82 electrons, and the two across it 0.89 each on average. These counts move charge from anions to cations, so they compare only between sites with like neighbours, and to about 0.03 electron. In our tests an imbalance of under 0.2 electron followed the gradient poorly. In a few test crystals an s electron was worth about +3.6 mm/s of shift, and a p electron −0.4."]}, "run_times": {"this_property": ["r²SCAN single point with electric field gradients, 2 runs (8 atoms): 24 s (1,232 k-points) and 70 s (2,700 k-points) on 16 vCPUs (AMD EPYC).", "r²SCAN single point (8 atoms, 600 k-points): 28 s on 16 vCPUs (AMD EPYC).", "Together these used 33 vCPU-minutes."]}}